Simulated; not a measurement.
{"formula": "C15H10CsNO4", "space_group": "P2_1", "property": "band gap under pressure", "method": {"name": "r²SCAN+rVV10, from cells of slightly less and more volume with the shape and atoms relaxed, at 0 K", "program": "dft", "known_error": "In our tests of r²SCAN on nine mostly stiff crystals without moments, the gap's dE/d ln V was on average 1.0 eV from the measured one and its dE/dP 7 meV per GPa, though a soft crystal's error per GPa can be many times that."}, "notes": ["Its molecules, chains or layers are only weakly bound to one another, so the modulus, and any slope per GPa, is rough.", "The remaining notes are on the crystal's structure and ground state.", "The gap in r²SCAN+rVV10 is typically 20 to 30% too narrow, by our tests."], "caution": "The crystal's structure or ground state is in some doubt; see the notes after the results.", "values": {"gap_slope_with_pressure_meV_per_GPa": -124, "gap_slope_with_log_volume_eV": 1.89, "least_direct_gap_slope_with_log_volume_eV": 1.85, "hydrostatic_bulk_modulus_GPa": 15.2}, "structure": {"cell": {"a": 8.489, "b": 6.575, "c": 11.203, "beta": 93.14}, "sites": [["Cs", "2a", 0.137, -0.0385, 0.0851], ["C", "2a", -0.0162, 0.6006, 0.388], ["C", "2a", 0.0172, 0.6098, 0.5119], ["C", "2a", 0.1022, 0.5626, 0.3117], ["C", "2a", 0.1692, 0.5778, 0.559], ["C", "2a", 0.203, 0.5812, 0.6887], ["C", "2a", 0.2476, 0.3832, 0.9175], ["C", "2a", 0.2599, 0.5394, 0.3565], ["C", "2a", 0.2928, 0.5434, 0.4823], ["C", "2a", 0.3853, 0.4933, 0.8589], ["C", "2a", 0.4377, 0.6891, 0.9199], ["C", "2a", 0.4285, 0.0099, 0.548], ["C", "2a", 0.4598, 0.0115, 0.6722], ["C", "2a", 0.3867, 0.5214, 0.2809], ["C", "2a", 0.4497, 0.5221, 0.5286], ["C", "2a", 0.4836, 0.512, 0.6581], ["O", "2a", 0.106, 0.6315, 0.7602], ["O", "2a", 0.2056, 0.4522, 0.0157], ["O", "2a", 0.1945, 0.2264, 0.8657], ["O", "2a", 0.3826, 0.9941, 0.2962], ["N", "2a", 0.3539, 0.5206, 0.7297], ["H", "2a", 0.0751, 0.14, 0.4272], ["H", "2a", 0.1348, 0.1252, 0.6498], ["H", "2a", 0.0747, 0.5507, 0.2163], ["H", "2a", 0.3486, 0.8073, 0.9051], ["H", "2a", 0.309, -0.0033, 0.5098], ["H", "2a", 0.3631, 0.0076, 0.7316], ["H", "2a", 0.4557, 0.6605, 0.0154], ["H", "2a", 0.3592, 0.5193, 0.1851], ["H", "2a", 0.4833, 0.3855, 0.8648], ["H", "2a", 0.5479, 0.7434, 0.8859]], "relaxed_in": "r²SCAN+rVV10", "starting_structure": "a measured one from the Crystallography Open Database"}, "ground_state": {"method": "r²SCAN+rVV10", "program": "dft", "energy_above_hull_meV_per_atom": 161, "band_gap_eV": 2.22, "magnetic_order": "none"}, "notes_on_the_results": {"notes": ["With 2% less and more volume (steps of 0.02 in ln V), and the shape and atoms relaxed, the pressure changes by +0.34 and −0.27 GPa, which is a bulk modulus of 15.2 GPa. Each 1% of volume changes a by 0.27%, b by 0.59% and c by 0.15%, and the angles too.", "The r²SCAN+rVV10 gap changes by −43 meV when squeezed and by +33 meV when stretched, so dE/d ln V is 1.89 eV and dE/dP is −123.8 meV per GPa.", "The least direct gap changes by −42 meV when squeezed and by +32 meV when stretched, so its dE/d ln V is 1.85 eV and its dE/dP is −121.5 meV per GPa.", "The remaining notes are on the crystal's structure and ground state.", "The crystal's relaxation moved far from the starting structure.", "Its volume ends 6% smaller and its cell's a ends 6% shorter than in the measured structure from which it began. The calculation leaves out thermal and zero-point expansion."]}, "run_times": {"this_property": ["r²SCAN+rVV10 relaxation in a fixed cell, 7 runs (62 atoms, 72 k-points): from 59 s (4 steps) to 3.1 min (10 steps) on 16 vCPUs (AMD EPYC), summing to 12 min.", "r²SCAN+rVV10 single point with band energies, 3 runs (62 atoms, 18 k-points, bands at 40 k-points): 31 to 36 s each on 16 vCPUs (AMD EPYC), summing to 1.7 min.", "Together these used 3.8 vCPU-hours."]}}